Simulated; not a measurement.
{"film": "amorphous In–Ga–Zn oxide (In:Ga:Zn = 2:1:3)", "defect": "one added H", "series": "Added H atoms in amorphous In–Ga–Zn oxide (In:Ga:Zn = 2:1:3), from site to site", "method": "Plane-wave PAW DFT in our DFT code, at the one k-point (¼, ¼, ¼) and at the film's own fixed lattice. r²SCAN found the structures, with the middle of a smooth cutoff at 330 eV in the searches and then at 540 eV. HSE06, DD-PBE0 and HISS are single points at those structures, at 510 eV. DD-PBE0 has 1/ε∞ = 0.26 of exact exchange, by the film's calculated ε∞, and HISS is a double range-separated hybrid. An even number of electrons was relaxed without spin, and then tested for a lower magnetic state in r²SCAN, but in the hybrids only at saddles with a narrow gap. \"HSE06, relaxed\" is no single point, but has each structure converged again in HSE06. At each charge DFT relaxed starting structures about the site, and for a full shell that stayed there a learned potential proposed more. The lowest form at the site was taken, which needn't be the lowest in the cell. Where hops were searched, it then settled, step by step, into any lower minimum that it reaches with its electrons kept, either over less than 0.2 eV or, if that minimum is no hop away, by a way no higher than its lowest hop. Values are for the settled form unless they say otherwise. H was searched throughout one sphere, of radius 3.5 Å about an O, so its forms lie at different places. At +1 it's a hydroxyl. At −1 it was searched as H⁻ on metal, and separately as a hydroxyl beside two electrons that metals trap within 4.2 Å of the H, and a level takes the lower of those in each method unless it says otherwise. That second search mostly began by drawing two metals together as the O between them made way. It had no learned potential, hops or settling, so how fast its form arises is unknown, and charge 0 wasn't started from it. A formation energy has the Fermi level at the conduction edge, counts O from ½O₂ and H from ½H₂ at rest, and has Kumagai and Oba's correction for a charge's images. A level (q/q′) is the Fermi level at which those charges tie. Levels are counted from the same method's conduction edge in the perfect cell, with its atoms at rest, so a negative one is in the gap and a positive one in the band. That edge is at Γ, from a 2×2×2 mesh. Electrons that spread over more than a quarter of the atoms are the band's, and give no value. Atoms' shares and charges, lengths and harmonic wavenumbers are r²SCAN's. A free energy adds the ideal gas and three modes for each atom that comes or goes, and no other change in the film's vibrations or edges. To see whether the glass itself had relaxed, each full shell's form was undone, with any missing O put back in the best of up to 25 holes. A form one hop away wasn't, and may include such a gain. It's the end of one of the lowest few hops, and others may end lower. In, Ga and Zn count as bonded to O within 2.65, 2.35 and 2.5 Å, and to H within 2.45, 2.2 and 2.25. A bond to O is broken or made if it passes that by 0.15 Å on both sides. Coordinates are in Å from the O, the vacant site, the H or the middle of two H.", "film's_making": "The film is modelled by 7 cubic, periodic and stoichiometric cells of 162 atoms, with no surface and no hydrogen of their own. A learned potential cooled each from a melt, at 10 K/ps from 1,900 to 700 K, at no pressure. 3 more of this film's cells were dropped for beginning to crystallise. r²SCAN relaxed the cells to zero pressure, though a cube keeps a shear stress of about 1 GPa, and aged them: it put a vacancy (neutral, and +2) or a proton at each O, or a hydride beside each metal atom, relaxed, undid that and relaxed again, and kept any form that was over 0.04 eV lower with no O–O or metal–metal bond. A wider search can still find lower ones. A sputtered or ALD film isn't made so, and its structure may differ.", "known_errors": "At 34 sites r²SCAN's search was repeated with twice the effort and another seed. Of their 60 forms, 49 kept their energy within 0.05 eV. Seven came out lower, by up to 0.4 eV (about 30% of r²SCAN's gap), and four higher, by up to 0.75. Forms in five compositions were relaxed again in cells eight times as large, in r²SCAN at the lower cutoff and with no new search. Some bare vacancies then gave their electrons to the band, and fell by 0.4 to 1.5 eV (30% of r²SCAN's gap or more), so the small cell can hold forms that a film wouldn't. They were all three neutral ones whose filled level lay within 0.3 eV of the conduction edge, three of 13 from there to 0.7, and seven of nine at +1 within 0.6, but none of 13 deeper forms. With electrons kept at the defect, 39 levels moved by 0.05 eV (root mean square; 4% of that gap), and 81 formation energies by 0.06, but 20 others, in which more than five atoms move over 0.5 Å, by 0.18 (15%). At the same structures, 16 r²SCAN levels differed in VASP by 0.04 eV, and 40 formation energies by 0.07 (root mean squares; 3 and 5% of the gap). From each method's conduction edge, 29 levels lay on average 0.57 eV higher in r²SCAN than in the RPA with G₀W₀'s edge, and 0.40 higher in HSE06 (19 and 14% of G₀W₀'s gap). DD-PBE0's and HISS's differed from the RPA's by 2 and 5% of it (root mean squares), though their gaps are 17% wider. Those tests were made before the hydroxyl was searched at −1. With about twice the starts its energy stayed within 0.05 eV at 17 of 24 sites, fell at six, by up to 0.3 eV (about 25% of r²SCAN's gap), and rose at one, by 0.4. A site then also starts from the whole cell's other minima, which lowered about one in eight, by a median of 0.3 eV and up to 1.2. Others may be missed by as much. In cells eight times as large, 20 forms with two electrons trapped beside one H were relaxed again too. Five of the nine whose filled level lay over r²SCAN's conduction edge or within 0.3 eV of it gave them to the band, but none of 11 deeper ones. With their electrons kept, their levels moved by 0.05 eV (root mean square; 3% of r²SCAN's gap). With the hydroxyl, 13 r²SCAN levels differed in VASP by 0.02 eV (2% of the gap), and 11 lay on average 0.57 eV over the RPA's, HSE06's 0.36 over, DD-PBE0's 0.04 under and HISS's 0.06 over (19, 12, 1 and 2% of G₀W₀'s gap). The correction for images puts its whole charge at the H, which by a model of two point charges lowers its level by about 0.02 eV.", "lab_check": "We found no measured thermodynamic level or formation energy of this defect in an amorphous film, so those and their trends with composition are unchecked. r²SCAN and HSE06 make H a shallow donor in crystalline ZnO, In₂O₃ and β-Ga₂O₃, as H or muonium is observed to be, while DD-PBE0 and HISS put its (+1/−1) level 0.3 eV under β-Ga₂O₃'s conduction edge. In dense amorphous InGaZnO₄ each method makes the lowest H⁺ stabler than the lowest H⁻ up to the conduction edge, in all eight cells, and in HSE06 no neutral atom was stable at any of 58 sites, as measured carriers and muons imply. A hydroxyl beside two trapped electrons, which was searched after that check, is stabler than the cell's lowest H⁺ at the edge in one of them in DD-PBE0 and HISS, and in none in r²SCAN or HSE06. With no bar set, H⁻'s filled level there (at the 50 or so sites where it stood out from the valence band) was on average 27% shallower in HSE06 than a measured state that grows with H but may be OH's, and 3 to 6% deeper in HISS and DD-PBE0. Five of hydrogen's harmonic wavenumbers in crystalline ZnO and In₂O₃ were 5.3% from measured ones in r²SCAN (root mean square, with the stretches' anharmonicity taken out), which just misses our bar of 5%. HSE06's gap of amorphous InGaZnO₄ is 21% under measured ones, and DD-PBE0's and HISS's are 8 to 9% over.", "cell": {"atoms": "In24 Ga12 Zn36 O90", "side_Å": 12.63, "film's_density_g/cm³": 6.06}, "site": "cell 2, site 127, an O that was chosen at random, apart from its cell's others", "cell's_gap_eV": {"r²SCAN": 1.14, "HSE06": 2.24, "DD-PBE0": 3.03, "HISS": 3.15, "HSE06, relaxed": 2.3}, "calculated_static_permittivity_in_the_correction": 14.4, "charges": [{"charge": "+1", "starting_structures": "59, of which 11 went to another place or bonding", "hydrogen_is": "a hydroxyl", "hydrogen": [{"nearest_O_Å": 1.019, "next_O_Å": 1.54, "between_those_O_Å": 2.56, "nearest_O's_metals": "Zn at 2.03 Å (4 O), In at 2.16 Å (5 O), In at 2.41 Å (6 O)", "Bader_charge_e": 0.63}], "from_the_chosen_site_Å": 3.48, "film's_change": {"furthest_move": "O by 0.73 Å", "move_over_0.5_Å": "6 O and 1 Zn", "bonds_broken": "1 In–O, 1 Ga–O and 2 Zn–O", "bonds_made": "3 In–O"}, "atoms_within_3.5_Å_xyz": "H 0.00 0.00 0.00; O -0.64 0.77 0.19; O 0.99 -1.15 -0.25; Zn 0.82 -1.53 1.64; Zn -2.08 0.45 -1.20; O 0.09 0.52 -2.45; In -0.09 1.85 1.98; In 0.08 2.45 -1.38; In 1.98 -0.52 -1.98; O 0.09 -0.06 2.98; O -1.75 -2.44 -1.10; In 0.27 -3.08 -0.92; O -0.38 -3.01 1.48; O 1.96 2.02 2.01; O 2.07 2.43 -1.39", "H's_wavenumbers_cm⁻¹": [2636, 1243, 1078], "formation_energy_eV": {"r²SCAN": -1.2, "HSE06": -1.09, "DD-PBE0": -0.76, "HISS": -0.91, "HSE06, relaxed": -1.05}, "of_which_the_images'_correction_in_r²SCAN_eV": 0.1}, {"charge": "0", "searched_without": "any start from the hydroxyl beside trapped electrons, which with one electron may be a form too, and the lowest", "starting_structures": "2, of which 1 trapped their charge elsewhere in the film and 1 gave electrons to the conduction band", "no_form": "r²SCAN found none here, and the hybrids weren't tried."}, {"charge": "−1", "searched_as": "H⁻ on metal", "starting_structures": "45, of which 11 went to another place or bonding and 12 gave electrons to the conduction band", "hydrogen_is": "H on metal", "hydrogen": [{"nearest_O_Å": 2.566, "its_metals": "Zn at 1.67 Å (3 O), In at 1.96 Å (4 O)", "Bader_charge_e": -0.47}], "from_the_chosen_site_Å": 4.18, "film's_change": {"furthest_move": "Zn by 0.62 Å", "move_over_0.5_Å": "1 Zn", "bonds_broken": "1 In–O and 1 Zn–O"}, "atoms_within_3.5_Å_xyz": "H 0.00 0.00 0.00; Zn 0.86 1.10 0.91; In -0.30 -0.34 -1.91; O -1.54 -1.76 -1.06; O -0.58 2.35 1.36; O 1.86 -0.67 -1.98; O -0.61 1.67 -2.31; O 1.38 -0.03 2.59; O 2.62 1.47 0.28; Zn -2.23 1.54 1.38; In -1.02 -2.75 0.81; O 0.99 -3.01 0.76; O -1.14 -1.60 2.76", "H's_wavenumbers_cm⁻¹": [1561, 798, 548], "highest_filled_Kohn–Sham_level_with_over_8%_on_H,_where_near_or_over_the_valence_edge_eV": {"r²SCAN": -0.98, "HSE06": -1.95, "DD-PBE0": -2.73, "HISS": -2.77, "HSE06, relaxed": -1.97}, "formation_energy_eV": {"r²SCAN": 1.04, "HSE06": 0.95, "DD-PBE0": 0.6, "HISS": 0.59, "HSE06, relaxed": 0.92}, "of_which_the_images'_correction_in_r²SCAN_eV": 0.1, "to_add_for_a_free_energy_eV": {"for its H, against 0.05 bar of H₂": {"100 °C": 0.29, "250 °C": 0.41}}}, {"charge": "−1", "searched_as": "a hydroxyl beside two trapped electrons", "starting_structures": "103, of which 53 gave electrons to the conduction band, 14 went to another place or bonding and 2 trapped their charge elsewhere in the film", "hydrogen_is": "a hydroxyl", "hydrogen": [{"nearest_O_Å": 0.972, "next_O_Å": 2.32, "between_those_O_Å": 3.21, "nearest_O's_metals": "Zn at 2.01 Å (4 O), Zn at 2.12 Å (4 O), In at 2.34 Å (5 O)", "Bader_charge_e": 0.58}], "trapped_electrons": {"of_the_highest_filled_level": "In with 4 O has 26% (and gains 0.83 e), Zn with 4 O has 13% (and gains 0.20 e)", "closest_of_those_metals": "In–Zn at 2.76 Å, against 3.37 in the perfect film"}, "from_the_chosen_site_Å": 3.46, "film's_change": {"furthest_move": "O by 2.08 Å", "move_over_0.5_Å": "3 O and 1 In", "bonds_broken": "3 In–O", "bonds_made": "2 In–O"}, "atoms_within_3.5_Å_xyz": "H 0.00 0.00 0.00; O 0.01 0.84 -0.50; O -0.58 -1.23 1.88; Zn 1.59 1.76 0.33; O 1.49 -1.99 -0.19; Zn -1.47 2.06 0.39; O -0.83 -1.51 -2.05; O 1.97 0.41 1.77; In 0.25 0.10 -2.70; In -0.38 -2.71 -0.07; Zn 0.27 0.38 2.77; O -2.69 0.60 1.13; Zn -2.52 -1.31 1.50; In 2.58 -1.65 1.58; O -2.47 -2.40 -0.17", "H's_wavenumbers_cm⁻¹": [3636, 900, 704], "trapped_electrons'_Kohn–Sham_level_eV": {"r²SCAN": -0.2, "HSE06": -0.76, "DD-PBE0": -1.48, "HISS": -1.25, "HSE06, relaxed": -0.87}, "formation_energy_eV": {"r²SCAN": 0.63, "HSE06": 0.41, "DD-PBE0": 0.08, "HISS": 0.23, "HSE06, relaxed": 0.38}, "of_which_the_images'_correction_in_r²SCAN_eV": 0.08, "to_add_for_a_free_energy_eV": {"for its H, against 0.05 bar of H₂": {"100 °C": 0.44}}, "relaxed_at_+1,_in_r²SCAN_at_the_lower_cutoff": {"over_the_form_given_at_+1_eV": 1.2, "film's_furthest_atom_from_its_first_place_Å": 1.53}}], "level_(+1/−1)_from_the_conduction_edge_eV": {"r²SCAN": 0.92, "HSE06": 0.75, "DD-PBE0": 0.42, "HISS": 0.57, "HSE06, relaxed": 0.72}, "that_level_with_each_form_at_−1_eV": {"searched as H⁻ on metal": {"r²SCAN": 1.12, "HSE06": 1.02, "DD-PBE0": 0.68, "HISS": 0.75, "HSE06, relaxed": 0.99}, "searched as a hydroxyl beside two trapped electrons": {"r²SCAN": 0.92, "HSE06": 0.75, "DD-PBE0": 0.42, "HISS": 0.57, "HSE06, relaxed": 0.72}}, "stable_charge_at_the_conduction_edge,_before_any_hop": {"r²SCAN": "+1", "HSE06": "+1", "DD-PBE0": "+1", "HISS": "+1", "HSE06, relaxed": "+1"}, "those_methods_agree_on_it": true, "notes": ["In the first form at −1, it settled outside the places or the bonding that were searched, and the values are for where it went.", "In the second form at −1, in r²SCAN, the highest filled level lies over the conduction edge or within 0.3 eV of it, so in a larger cell the band may take its electrons.", "In the second form at −1, the film doesn't go back once the defect is undone, but in r²SCAN stays 0.87 eV over where it began."], "note_on_the_runs": "A run of rough relaxations has up to four, with the time of all and the steps of the longest.", "run_times": ["rough r²SCAN relaxations of a search, in our DFT code, 30 runs (162 to 163 atoms): 32 to 497 s each on 8 vCPUs (AMD EPYC).", "relaxations with a learned potential, and not DFT, 2 runs (163 atoms): 6 to 9 s each on one shared H100.", "rough r²SCAN relaxations of a search, in our DFT code, 31 runs (162 to 163 atoms): 78 to 2,671 s each on 4 vCPUs (AMD EPYC, Intel Xeon).", "r²SCAN relaxation and single point, in our DFT code, 6 runs (162 to 163 atoms): 212 to 449 s each on 8 vCPUs (AMD EPYC, Intel Xeon).", "single points in HSE06, DD-PBE0, HISS, with the search for lower states, in our DFT code, 3 runs (163 atoms): 42 to 43 s each on one H100.", "HSE06 relaxation and single point, in our DFT code, 3 runs (163 atoms): 22 to 34 s each on one H100.", "r²SCAN force constants by finite differences, in our DFT code, 3 runs (163 atoms): 233 to 442 s each on 8 vCPUs (AMD EPYC, Intel Xeon).", "the molecule H₂ in each method, in our DFT code (2 atoms): 46 s on one H200.", "single points in HSE06, DD-PBE0, HISS, with the search for lower states, in our DFT code (162 atoms): 574 s on 16 vCPUs (AMD EPYC).", "HSE06 relaxation and single point, in our DFT code (162 atoms): 355 s on 16 vCPUs (AMD EPYC).", "single points in r²SCAN, HSE06, DD-PBE0, HISS, with the search for lower states, in our DFT code (162 atoms): 3,157 s on 32 vCPUs (Intel Xeon).", "single points in HSE06, with the search for lower states, in our DFT code (162 atoms): 38 s on one H100."]}